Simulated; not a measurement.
{"formula": "Ca2AgN", "space_group": "R3m", "property": "orbital make-up of the electronic states", "method": {"name": "r²SCAN, with Löwdin's projections of the states", "program": "our DFT code", "known_error": "In our tests on 61 crystals, our DFT code and VASP agreed within 0.05 eV on a centre and 1 point on a share nine times in ten, but another choice of orbitals often changes a share by 10 to 60% of itself, and typically moves a centre by 0.1 eV, or by 0.3 for an early metal's d and 0.7 for a metal's p."}, "notes": ["Our DFT code projects the states on free atoms' orbitals, made orthogonal by Löwdin's method, and our own script averages over energy, so counts and shares are approximate.", "A shell's centre is the mean energy of the middle 80% of its filled states, over all its element's atoms, and its marks are the means around their 10% and 90% points. Its count includes its share of the bonds, so a formally empty shell has one too.", "What a shell has below the lowest energy that is counted, as in the 2s bands of N, O and F, is left out, so its count can be short.", "Energies are from the Fermi level, and states are counted down to −12 eV. A shell may have gaps between its marks, so its centre is a mean and needn't be a level. Weight in a distant band can pull a mark far out, and the centre too.", "Densities of states are of both spins, and are converged to about 5%, except beside narrow peaks and in dips. Those at the Fermi level are averaged over about 0.1 eV, so beside a steep edge they take in its tail.", "The empty d shell of Ca is projected on for the shares, and not for the counts.", "The d shell of Ca is wide enough to take in part of the neighbours' states, so its weight at the Fermi level can be too high."], "caution": "Some of these results are doubtful; see the notes after them.", "structure": {"cell": {"a": 3.597, "c": 21.993}, "sites": [["Ca", "3a", 0, 0, 0], ["Ca", "3a", 0, 0, 0.2203], ["Ag", "3a", 0, 0, 0.4437], ["N", "3a", 0, 0, 0.6092]], "relaxed_in": "r²SCAN", "starting_structure": "a calculated one from the Alexandria database"}, "values": {"filled_shells": {"Ag 4d": {"electrons_per_atom": 9.9, "centre_eV": -4.71, "lower_mark_eV": -5.0, "upper_mark_eV": -4.3}, "N 2p": {"electrons_per_atom": 4.8, "centre_eV": -1.75, "lower_mark_eV": -2.5, "upper_mark_eV": -1.3}}, "states_at_the_fermi_level_per_eV_per_atom": 0.089, "mean_states_per_eV_per_atom_in_ranges_from_the_fermi_level": {"−1.5 to 0 eV": 0.43, "−0.3 to 0 eV": 0.1, "0 to 0.3 eV": 0.06, "0 to 1.5 eV": 0.29}, "shares_at_the_fermi_level_percent": {"Ca 3d": 27, "N 2p": 5, "Ag 4d": 3, "the rest": 64}, "states_at_the_fermi_level_per_eV_per_atom_of_its_element": {"Ca 3d": 0.049, "Ag 4d": 0.01, "N 2p": 0.019}}, "ground_state": {"method": "r²SCAN", "program": "our DFT code", "energy_above_hull_meV_per_atom": 53, "magnetic_order": "none"}, "notes_on_the_results": {"notes": ["Within 1.5 eV of the Fermi level the density of states, per eV and atom and averaged over about 0.1 eV, is highest (2.06) at −1.40 eV. It stays above half of that from −1.83 to −1.27 eV, which reaches beyond those 1.5 eV. Within 1.5 eV of the Fermi level it is lowest (0.053) at +0.10 eV.", "The rest of the states lies in shells that aren't named, such as most elements' outer s, or in no orbital, as between the atoms. At the Fermi level it is so large that the named shells are a poor description. Most metals' empty p shells aren't projected on, so their neighbours' counts and shares take in part of that weight.", "The remaining notes are on the crystal's structure and ground state.", "The crystal lies 53 meV per atom above another structure of this formula, one built by analogy with a form of Ca₂AuN, in space group Cmcm.", "The ground state's bands, in r²SCAN, touch or overlap only slightly, and that functional can close a real gap."]}, "run_times": {"this_property": ["Our DFT code, r²SCAN single point with density of states, 2 runs (4 atoms, 12×12×12 k-mesh, 21×21×21 k-mesh for the density of states): 13 to 23 s each on 16 vCPUs.", "Of these, the runs added for the analysis of the shells (methods run: r²SCAN) used 6.1 vCPU-minutes.", "Of these, the runs added for the analysis of the Fermi level (methods run: r²SCAN) used 3.5 vCPU-minutes.", "A calculation may also rest on runs that weren't added for it."]}}